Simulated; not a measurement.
{"formula": "Cs2MnS2", "space_group": "Ibam", "property": "refractive index and optical absorption", "method": {"name": "r²SCAN+rVV10 by independent particles, moved to HSE06's gap, without excitons, local fields, phonons or spin–orbit coupling", "program": "dft", "known_error": "We have no test on magnets, and in our tests on 54 other crystals with direct gaps over 1.2 eV, it missed the refractive index measured below the gap by 3% on average."}, "notes": ["In a magnet one shift for all transitions is crude, and those within an ion's own shell, which colour many such crystals, are missing.", "The onsets share the error of HSE06's gap. In our tests on eight chalcogenides of divalent manganese, HSE06 missed the measured gap by 0.3 eV on average, and was about 1 eV too narrow in the one oxide.", "Coordinates of k are in the reciprocal axes of the conventional cell.", "The remaining notes are on the crystal's structure and ground state.", "Without a U, the gap in r²SCAN+rVV10 of a compound with moments on an open d shell can be several times too narrow.", "r²SCAN+rVV10 can choose the wrong magnetic order, or give one to a crystal that really has none."], "structure": {"cell": {"a": 7.318, "b": 13.806, "c": 6.317}, "sites": [["Cs", "8j", 0.1588, 0.3492, 0], ["Mn", "4a", 0, 0, 0.25], ["S", "8j", 0.1763, 0.0945, 0]], "relaxed_in": "r²SCAN+rVV10", "starting_structure": "a calculated one from the Materials Project"}, "values": {"refractive_index_at_long_wavelengths": 1.99, "electronic_permittivity": 3.98, "refractive_index_at_589_nm": 2.07, "refractive_index_at_589_nm_by_polarisation": {"along a": 2.03, "along b": 2.02, "along c": 2.15}, "birefringence_at_long_wavelengths": 0.107, "birefringence_at_589_nm": 0.131, "abbe_number": 18, "onset_of_direct_absorption_at_1_per_μm_eV": 3.92, "onset_above_band_gap_eV": 0.39, "onset_of_direct_absorption_at_10_per_μm_eV": 3.98, "direct_absorption_at_589_nm_per_μm": 0, "efficiency_of_an_ideal_solar_cell_0.5_μm_thick_by_direct_absorption_percent": 0.1}, "ground_state": {"method": "r²SCAN+rVV10", "program": "dft", "energy_above_hull_meV_per_atom": 0, "magnetic_order": "antiferromagnetic"}, "notes_on_the_results": {"notes": ["Every transition is moved up by 1.00 eV, which makes the least direct gap 3.75 eV, as in HSE06. The band gap in HSE06 is 3.53 eV, and without phonons nothing is absorbed between the two.", "The transition across r²SCAN+rVV10's least direct gap, at the zone-boundary point k = (0, 1, 0), is forbidden or nearly so: its Kane energy 2|p|²/m is under 0.01 eV. The first transition at that point whose mean Kane energy is 1 eV or more lies 1.94 eV higher.", "The polarisations' onsets lie close together: their spread, from where one reaches 1 per μm to where all do, is 0.01 eV.", "Up to 11 eV, the mean ε₂, smoothed, has peaks of 4.2 at 5.0 eV, 3.9 at 5.9 eV and 4.7 at 7.6 eV."]}, "run_times": {"this_property": ["HSE06 single point with band energies (10 atoms, 32 k-points, bands at 5 k-points, spin-polarised): 54 s on 16 vCPUs (AMD EPYC).", "r²SCAN+rVV10 single point with independent-particle optics, 2 runs (10 atoms, 135 k-points, spin-polarised): 39 s (1 k-point for the optics, 34 empty bands) and 4.1 min (66 empty bands) on 16 vCPUs (AMD EPYC).", "Together these used 90 vCPU-minutes."]}}